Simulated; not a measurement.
{"formula": "Li2MnV(PO4)2", "space_group": "P2_1/m", "property": "effective masses", "method": {"name": "r²SCAN+U without spin–orbit coupling or phonons, as the bare bands' conductivity masses, averaged over each edge's carriers at 300 K", "program": "The DFT code and BoltzTraP2 26.3.1"}, "notes": ["A carrier's mass is the harmonic mean over directions.", "The distance to the next band is the least at one k-point, among the states within 0.1 eV of the edge.", "The moments are held in their order, which a real crystal may have lost at 300 K. Another order, even of nearly the same energy, can halve or double a heavy mass.", "Values are capped at 50 mₑ. A heavier mass is only rough, and the interpolation's noise can make it far too light.", "These masses can depend strongly on the U, and with the same U two codes differed by a quarter in one of our tests. Real carriers in such a crystal may hop as small polarons, which are left out.", "Coordinates of k are in the reciprocal axes of the conventional cell.", "The remaining notes are on the crystal's structure and ground state.", "In our tests on oxides, the gap in r²SCAN with a U missed measured ones by 0.5 eV on average, and was about as often too wide as too narrow.", "r²SCAN+U can choose the wrong magnetic order, or give one to a crystal that really has none."], "caution": "Some of these results are doubtful; see the notes after them.", "structure": {"cell": {"a": 4.714, "b": 6.06, "c": 10.395, "beta": 90.08}, "sites": [["Li", "2a", 0, 0, 0], ["Li", "2d", 0.5, 0, 0.5], ["Mn", "2e", 0.0262, 0.25, 0.723], ["V", "2e", 0.4774, 0.25, 0.2235], ["P", "2e", 0.5895, 0.25, 0.9118], ["P", "2e", 0.9095, 0.25, 0.4074], ["O", "2e", 0.2326, 0.25, 0.4034], ["O", "2e", 0.2666, 0.25, 0.9067], ["O", "2e", 0.7123, 0.25, 0.0494], ["O", "2e", 0.7896, 0.25, 0.5451], ["O", "4f", 0.2269, 0.548, 0.6622], ["O", "4f", 0.2765, 0.5474, 0.1578]], "relaxed_in": "r²SCAN+U (U = 1.7 eV on Mn and 1 eV on V)", "starting_structure": "a calculated one from the Materials Project"}, "values": {"electron_mass_mₑ": 0.61, "electron_masses_by_direction_mₑ": {"along b": 0.58, "at 7° from the normal to the ab plane": 0.59, "at 7° from a": 0.67}, "electron_density_of_states_mass_mₑ": 0.59, "effective_density_of_conduction_states_at_300_K_per_cm3": 1.1e+19, "conduction_bottom_at": "Γ", "distance_to_the_next_conduction_band_of_its_spin_eV": 0.49, "hole_mass_mₑ": 13, "hole_masses_by_direction_mₑ": {"along b": 4.5, "along a": "over 50", "along c": "over 50"}, "hole_density_of_states_mass_mₑ": 13, "effective_density_of_valence_states_at_300_K_per_cm3": 1.2e+21, "valence_top_at": "zone-boundary point k = (0.5, 0.5, −0.5)", "distance_to_the_next_valence_band_of_its_spin_eV": 0.04}, "ground_state": {"method": "r²SCAN+U", "program": "dft", "energy_above_hull_meV_per_atom": 7, "magnetic_order": "antiferromagnetic"}, "notes_on_the_results": {"notes": ["Holes, whose edge lies at the zone-boundary point k = (0.5, 0.5, −0.5): 4.48 mₑ along b, 170 along a and 24000 along c, with a harmonic mean of 13.1. Their density-of-states mass, with all bands and valleys, is 13.0 mₑ. At the edge's own wavevector, the next band of its spin lies 0.18 eV lower. Among the states within 0.1 eV of the edge, that vertical distance falls to about 0.04 eV."], "on_the_method": {"known_error": "We have no test on magnets or on bands as narrow as its holes', whose masses depend strongly on the functional and the U, and whose real carriers often hop as small polarons."}}, "run_times": {"this_property": ["r²SCAN+U single point with band energies, 5 runs (28 atoms, 120 k-points, spin-polarised): from 73 s (bands at 57 k-points) to 3.6 min (bands at 320 k-points) on 16 vCPUs (Intel Xeon), summing to 12 min.", "BoltzTraP2, band interpolation and Boltzmann transport (28 atoms, 8 bands, 456 irreducible k-points): 7 s on 4 vCPUs (AMD EPYC).", "Together these used 3.3 vCPU-hours."]}}